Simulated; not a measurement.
{"formula": "C6H18I6N2Pb", "space_group": "P2_1/c", "property": "effective masses", "method": {"name": "r²SCAN+rVV10 without spin–orbit coupling or phonons, as the bare bands' conductivity masses, averaged over each edge's carriers at 300 K", "program": "The DFT code and BoltzTraP2 26.3.1", "known_error": "Without spin–orbit coupling, masses in compounds of Tl, Pb, Bi, Po or At can be far off, and in our tests on two lead chalcogenides were about four times the measured ones or more."}, "notes": ["The layers lie in the bc plane.", "A carrier's mass is the harmonic mean over directions.", "The distance to the next band is the least at one k-point, among the states within 0.1 eV of the edge.", "Spin–orbit coupling on its heavy atoms can change the masses markedly.", "Values are capped at 50 mₑ. A heavier mass is only rough, and the interpolation's noise can make it far too light.", "Coordinates of k are in the reciprocal axes of the conventional cell.", "The remaining notes are on the crystal's structure and ground state.", "Without spin–orbit coupling, the gap in r²SCAN+rVV10 of a halide of Tl or Pb is typically about 10% too narrow.", "With spin–orbit coupling a gap in r²SCAN+rVV10 is usually too narrow, so it needn't be nearer the real one than the gap without."], "caution": "The crystal's structure or ground state is in some doubt; see the notes after the results.", "values": {"electron_mass_mₑ": 0.57, "electron_masses_by_direction_mₑ": {"along c": 0.38, "along b": 0.39, "normal to the bc plane": "over 50"}, "electron_mass_within_layers_mₑ": 0.38, "electron_density_of_states_mass_mₑ": 1.0, "effective_density_of_conduction_states_at_300_K_per_cm3": 2.5e+19, "conduction_bottom_at": "Γ", "distance_to_the_next_conduction_band_eV": 0.1, "hole_mass_mₑ": 0.71, "hole_masses_by_direction_mₑ": {"along b": 0.46, "at 3° from c": 0.55, "at 3° from the normal to the bc plane": 4.5}, "hole_mass_within_layers_mₑ": 0.5, "hole_density_of_states_mass_mₑ": 0.8, "effective_density_of_valence_states_at_300_K_per_cm3": 1.8e+19, "valence_top_at": "zone-boundary point k = (0.5, 0, 0)", "distance_to_the_next_valence_band_eV": 0.33}, "structure": {"cell": {"a": 13.885, "b": 8.977, "c": 8.468, "beta": 98.3}, "sites": [["N", "4e", 0.1883, 0.047, 0.6083], ["H", "4e", 0.1341, 0.5173, 0.0467], ["H", "4e", 0.1757, 0.1574, 0.5776], ["H", "4e", 0.1854, 0.0388, 0.7294], ["H", "4e", 0.2459, 0.7289, 0.0508], ["H", "4e", 0.2862, 0.0206, 0.4446], ["H", "4e", 0.3019, 0.6782, 0.2426], ["H", "4e", 0.3394, 0.0756, 0.6385], ["H", "4e", 0.4051, 0.6621, 0.5797], ["H", "4e", 0.4092, 0.6838, 0.9487], ["Pb", "2a", 0, 0, 0], ["C", "4e", 0.286, 0.0013, 0.5719], ["C", "4e", 0.3045, 0.6608, 0.1152], ["C", "4e", 0.3987, 0.7176, 0.0685], ["I", "4e", 0.0451, 0.6977, 0.8176], ["I", "4e", 0.2269, 0.0748, 0.0314], ["I", "4e", 0.472, 0.1355, 0.2815]], "relaxed_in": "r²SCAN+rVV10", "starting_structure": "a measured one from the Crystallography Open Database"}, "ground_state": {"method": "r²SCAN+rVV10", "program": "dft", "energy_above_hull_meV_per_atom": 65, "magnetic_order": "none"}, "notes_on_the_results": {"notes": ["Electrons, whose edge lies at Γ: 0.38 mₑ along c, 0.39 along b and 57 normal to the bc plane, with a harmonic mean of 0.57. Within the layers the mass runs from 0.38 mₑ along c to 0.39 along b, with a harmonic mean of 0.38. Their density-of-states mass, with all bands and valleys, is 1.01 mₑ. At the edge's own wavevector, the next band lies 0.11 eV higher. Among the states within 0.1 eV of the edge, that vertical distance falls to about 0.10 eV.", "The remaining notes are on the crystal's structure and ground state.", "The ground state's band edges weren't searched for again with spin–orbit coupling, so its gap with that may be too wide."]}, "run_times": {"this_property": ["r²SCAN+rVV10 single point with band energies, 6 runs (66 atoms, 12 k-points): from 23 s (bands at 22 k-points) to 2.2 min (bands at 320 k-points) on 16 vCPUs (AMD EPYC), summing to 8.1 min.", "BoltzTraP2, band interpolation and Boltzmann transport (66 atoms, 5 bands, 673 irreducible k-points): 13 s on 4 vCPUs (AMD EPYC).", "Together these used 2.2 vCPU-hours."]}}